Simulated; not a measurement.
{"formula": "Ba2ZrTe4", "space_group": "P2_1/m", "property": "relaxed structure and formation energy", "method": {"name": "r²SCAN+rVV10", "program": "dft"}, "notes": ["A learned potential took the relaxation's first steps, and DFT finished it. No distortion of lower symmetry was looked for, except any that an order of spins or orbitals brings, so the crystal may be unstable against one.", "The values with spin–orbit coupling rest on a further run, with no atom moved. All the others leave it out.", "The hull is built from a list of measured and predicted phases of these elements, in the same method. Most of those were relaxed by a learned potential and then loosely by DFT, which in a few left the potential's cell as it was.", "In our tests the cohesive energies of 22 transition metals missed by 0.4 eV per atom on average, and a compound carries its elements' errors in proportion.", "A label such as Ba1 counts that element's sites, in the structure's order.", "The formation energy is relative to bcc Ba, ω-Zr (lower in r²SCAN+rVV10 than its usual form) and trigonal Te.", "The gap in r²SCAN+rVV10 is typically 20 to 30% too narrow, by our tests."], "structure": {"cell": {"a": 7.853, "b": 7.705, "c": 9.707, "beta": 108.26}, "sites": [["Ba", "2e", 0.2182, 0.25, 0.0505], ["Ba", "2e", 0.2607, 0.25, 0.5677], ["Zr", "2e", 0.7722, 0.25, 0.1981], ["Te", "2e", 0.5738, 0.25, 0.3831], ["Te", "2e", 0.5918, 0.25, 0.9088], ["Te", "4f", 0.0156, 0.5132, 0.2641]], "relaxed_in": "r²SCAN+rVV10", "before_relaxation": {"source": "a calculated one from the Alexandria database", "space_group": "P2_1/m", "cell": {"a": 7.959, "b": 7.813, "c": 9.796, "beta": 108.17}, "sites": [["Ba", "2e", 0.2185, 0.25, 0.0504], ["Ba", "2e", 0.2594, 0.25, 0.5673], ["Zr", "2e", 0.7713, 0.25, 0.1977], ["Te", "2e", 0.572, 0.25, 0.3807], ["Te", "2e", 0.5897, 0.25, 0.9107], ["Te", "4f", 0.0124, 0.5129, 0.2632]]}}, "values": {"formation_energy_eV_per_atom": -1.572, "energy_above_hull_meV_per_atom": 90, "cohesive_energy_eV_per_atom": 4.49, "band_gap_eV": 1.63, "gap_is_direct": true, "least_direct_gap_eV": 1.63, "density_g_per_cm3": 5.22, "volume_Å3_per_atom": 39.84, "magnetic_order": "none", "formation_energy_with_spin_orbit_eV_per_atom": -1.566, "band_gap_with_spin_orbit_eV": 1.56, "least_direct_gap_with_spin_orbit_eV": 1.56, "dimensions_of_bonding": 3, "is_polar": false, "nearest_neighbours_Å": {"Zr–Te": 2.72, "Ba–Te": 3.47}, "neighbours": {"Ba1": "8 Te (6 at 3.54 to 3.61 and 2 at 4.11 Å) [1 more Te at 4.67 Å]", "Ba2": "8 Te (6 at 3.47 to 3.60 and 2 at 4.05 Å)", "Zr": "4 Te at 2.72 Å [ZrTe₄ tetrahedron, angles 96 to 117°]", "Te1": "1 Zr at 2.72 Å and 4 Ba (1 at 3.47, 1 at 3.55 and 2 at 4.05 Å)", "Te2": "1 Zr at 2.72 Å and 4 Ba (1 at 3.51, 1 at 3.61 and 2 at 4.11 Å)", "Te3": "1 Zr at 2.72 Å and 4 Ba at 3.54 to 3.61 Å"}, "lowest_mixture_of_other_formulas": [{"formula": "BaZrTe3", "space_group": "Pnma", "share_of_atoms": 0.714, "formation_energy_eV_per_atom": -1.481, "structure_is_from": "Alexandria"}, {"formula": "BaTe", "space_group": "Fm-3m", "share_of_atoms": 0.286, "formation_energy_eV_per_atom": -2.114, "structure_is_from": "the Materials Project"}], "energy_above_that_mixture_meV_per_atom": 90}, "notes_on_the_results": {"notes": ["Through its 8 Te, Ba1 shares faces with 2 Ba, edges with 6 Ba and 4 Zr, and corners with 6 Ba. Through its 8 Te, Ba2 shares faces with 2 Ba, edges with 6 Ba and 3 Zr, and corners with 6 Ba and 2 Zr. Through its 4 Te, Zr shares edges with 7 Ba, and corners with 2 Ba.", "Another structure of this formula, one built by analogy with a form of Ba₂ZrS₄, in space group I4/mmm, lies 18 meV per atom above the crystal.", "No moments survive from a start with parallel spins.", "The band gap is direct, at the zone-boundary point k = (0.5, 0, 0). Here k is in the reciprocal axes of the conventional cell."], "on_the_method": {"known_error": "On compounds with a large volume per atom in our tests, it missed measured formation enthalpies by 0.06 eV per atom and volumes by 1.7% on average. Its competing phases and elements may have used any of our builds. Put on one zero, their energies agreed within 0.13 meV per atom in nine of ten, but about one magnetic run in fifty ended in another state."}}, "run_times": {"relaxation_and_ground_state": ["The learned potential PET-MAD, first guess at the structure, which DFT may not use (14 atoms): 15 s on 4 vCPUs (AMD EPYC).", "r²SCAN+rVV10 single point (14 atoms, 3×3×3 k-mesh, spin-polarised): 11 s on 16 vCPUs (AMD EPYC).", "r²SCAN+rVV10 single point (14 atoms, 18 k-points): 14 s on 4 vCPUs (AMD EPYC).", "r²SCAN+rVV10 relaxation, 2 runs (14 atoms): 15 s (72 k-points, 2 steps) and 20 s (3×3×3 k-mesh, 8 steps) on 16 vCPUs (AMD EPYC).", "r²SCAN+rVV10 single point with band energies, 2 runs (14 atoms, 3×3×3 k-mesh): 10 s (bands at 17 k-points) and 18 s (bands at 56 k-points) on 16 vCPUs (AMD EPYC).", "r²SCAN+rVV10+SOC single point with band energies (14 atoms, 18 k-points, bands at 11 k-points): 21 s on 16 vCPUs (AMD EPYC).", "Together these used 27 vCPU-minutes."]}}